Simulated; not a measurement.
{"formula": "C12H12O6P2", "space_group": "P2_1/c", "property": "Bader charges", "method": {"name": "r²SCAN+rVV10, with Bader's analysis of the density", "program": "our DFT code", "known_error": "In our tests on over 100 crystals, our DFT code's and VASP's mean charges of an element differed by 0.01 e in the median, and by about 0.3 e at most, in perchlorates, where our DFT code's match a calculation with all the electrons."}, "notes": ["Sites are numbered by element in the order of the structure's list, and are given only where an element's atoms differ by 0.05 e or more.", "A Bader charge is not an oxidation state: in a salt it's usually smaller, and in an alloy it also counts how the atoms share the space.", "Our own script averages the atoms' charges, and gives any maximum of the density on a bond between two like atoms of a non-metal or metalloid to those atoms.", "The remaining notes are on the crystal's structure and ground state.", "In a crystal of molecules, the gap in r²SCAN+rVV10 was typically 35 to 45% narrower than by G₀W₀ in our tests."], "structure": {"cell": {"a": 13.05, "b": 6.896, "c": 6.628, "beta": 100.14}, "sites": [["C", "4e", 0.0498, 0.0019, 0.461], ["C", "4e", 0.0544, 0.0698, 0.2632], ["C", "4e", 0.143, 0.562, 0.0814], ["C", "4e", 0.1478, 0.0785, 0.1913], ["C", "4e", 0.2366, 0.5543, 1.01], ["C", "4e", 0.2401, 0.0181, 0.3146], ["H", "4e", 0.0153, 0.6182, 0.3373], ["H", "4e", 0.1447, 0.6183, 0.2344], ["H", "4e", 0.1488, 0.1319, 0.0377], ["H", "4e", 0.307, 0.6053, 0.107], ["H", "4e", 0.3636, 0.1139, 0.9041], ["H", "4e", 0.4909, 0.6766, 0.7848], ["P", "4e", 0.3604, 0.0408, 0.2245], ["O", "4e", 0.3367, 0.0085, 0.9886], ["O", "4e", 0.4087, 0.2382, 0.2753], ["O", "4e", 0.4249, 0.6308, 0.83]], "relaxed_in": "r²SCAN+rVV10", "starting_structure": "a measured one from the Crystallography Open Database"}, "values": {"mean_charges_e": {"C": -0.15, "H": 0.28, "P": 3.7, "O": -1.49}, "charges_of_unlike_sites_e": {"C1": -0.02, "C2": -0.04, "C3": -0.04, "C4": -0.03, "C5": -0.02, "C6": -0.73, "H1": 0.06, "H2": 0.06, "H3": 0.07, "H4": 0.1, "H5": 0.68, "H6": 0.68}, "mean_basin_volumes_Å3": {"C": 10.9, "H": 4.2, "P": 3.4, "O": 17.5}}, "ground_state": {"method": "r²SCAN+rVV10", "program": "our DFT code", "energy_above_hull_meV_per_atom": 107, "magnetic_order": "none"}, "run_times": {"this_property": ["Our DFT code, r²SCAN+rVV10 single point with Bader charges (64 atoms, 72 k-points): 31 s on 16 vCPUs (Intel Xeon)."]}}